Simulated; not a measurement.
{"formula": "TcBe22", "space_group": "Fd-3m", "property": "Raman spectrum", "method": {"name": "harmonic modes at Γ, from force constants by perturbation theory in r²SCAN", "program": "The DFT code, with our own scripts for the modes and their symmetries", "known_error": "In our tests on 8 metals, half of 23 measured Raman lines were met within 2.1%, but three were 13 to 15% off."}, "notes": ["The lines' areas aren't calculated.", "The k-points can move a metal's low modes far: in our tests a denser mesh raised one by half in one metal, and made a large imaginary one real in another."], "caution": "Some of these results are doubtful; see the notes after them.", "values": {"lines_allowed_by_symmetry": 16, "strongest_line_cm-1": null, "strongest_line_percent_of_area": null, "strongest_line_efficiency_1e-9_per_cm_per_sr": null, "total_efficiency_1e-9_per_cm_per_sr": null, "lines": [{"frequency_cm-1": 210, "symmetry": "T2g", "kinetic_energy_and_motion": "Tc 97%"}, {"frequency_cm-1": 345, "symmetry": "T2g", "kinetic_energy_and_motion": "Be 97%"}, {"frequency_cm-1": 377, "symmetry": "Eg", "kinetic_energy_and_motion": "Be 100%"}, {"frequency_cm-1": 398, "symmetry": "T2g", "kinetic_energy_and_motion": "Be 100%"}, {"frequency_cm-1": 456, "symmetry": "Eg", "kinetic_energy_and_motion": "Be 100%"}, {"frequency_cm-1": 460, "symmetry": "T2g", "kinetic_energy_and_motion": "Be 100%"}, {"frequency_cm-1": 515, "symmetry": "T2g", "kinetic_energy_and_motion": "Be 100%"}, {"frequency_cm-1": 558, "symmetry": "Eg", "kinetic_energy_and_motion": "Be 100%"}, {"frequency_cm-1": 575, "symmetry": "A1g", "kinetic_energy_and_motion": "Be 100%"}, {"frequency_cm-1": 605, "symmetry": "T2g", "kinetic_energy_and_motion": "Be 100%"}, {"frequency_cm-1": 628, "symmetry": "Eg", "kinetic_energy_and_motion": "Be 100%"}, {"frequency_cm-1": 628, "symmetry": "T2g", "kinetic_energy_and_motion": "Be 100%"}, {"frequency_cm-1": 646, "symmetry": "T2g", "kinetic_energy_and_motion": "Be 100%"}, {"frequency_cm-1": 666, "symmetry": "A1g", "kinetic_energy_and_motion": "Be 100%"}, {"frequency_cm-1": 708, "symmetry": "A1g", "kinetic_energy_and_motion": "Be 100%"}, {"frequency_cm-1": 728, "symmetry": "T2g", "kinetic_energy_and_motion": "Be 100%"}], "optical_modes_by_where_symmetry_allows_them": {"Raman": "3A1g + 4Eg + 9T2g", "infrared": "12T1u", "neither Raman nor infrared": "A1u + A2g + 5A2u + 6Eu + 6T1g + 8T2u"}}, "structure": {"origin_choice": 2, "cell": {"a": 11.486}, "sites": [["Tc", "8a", 0.125, 0.125, 0.125], ["Be", "16c", 0, 0, 0], ["Be", "16d", 0.5, 0.5, 0.5], ["Be", "48f", 0.4897, 0.125, 0.125], ["Be", "96g", 0.0595, 0.0595, 0.3246]], "relaxed_in": "r²SCAN", "starting_structure": "a calculated one from the Open Quantum Materials Database"}, "ground_state": {"method": "r²SCAN", "program": "dft", "energy_above_hull_meV_per_atom": 3, "magnetic_order": "none"}, "notes_on_the_results": {"notes": ["In r²SCAN the crystal has no gap, so any laser would be in resonance.", "A separate calculation of its harmonic spectrum, by frozen waves, found no imaginary mode at its own wavevectors."]}, "run_times": {"this_property": ["r²SCAN DFPT Γ-point phonons with their ground state (46 atoms, 6×6×6 k-mesh): 28 min on 16 vCPUs (Intel Xeon)."]}}